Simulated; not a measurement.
{"series": "the core lines of Al₀.₂₅Ga₀.₇₅N on GaN(0001) and of stacks of the same bonding, by the barrier's share of Al", "what_changes": "the barrier's share of Al", "about": "These values are gathered from the members' own records, and the series may have further members that aren't given here. A pair of members is compared in the methods that have both. The methods disagree on it if two put it in opposite orders, each by more than any stated margin, and it's otherwise too close to tell if one is within that margin. Signs are counted likewise. A percentage is null where the mean size is within the margin. Agreement between methods doesn't show that they're right.", "quantities": [{"quantity": "the mean Al 2p binding energy from the valence edge of the first layer, in eV, in layer 2", "methods_and_checks": ["XPS binding energies by ΔSCF in VASP 6.6.1, with plane waves to 420 eV and PAW potentials, in the screened hybrid HSE06, the meta-GGA r²SCAN and the GGA PBEsol, each self-consistent. A binding energy is the total energy with one core electron taken from one atom, less the ground state's, with the atoms held. The valence electrons relax about the hole. The hole is spherical and has no spin, and the other core electrons are frozen, so there are no multiplets, spin–orbit splittings, satellites or widths. The structures were relaxed beforehand in our DFT code's HSE06. The runs have the one k-point (¼, ¼, ¼). The electron leaves the cell, and the hole's periodic images are removed by this study's own solution of Komsa and Pasquarello's model, with the layers' calculated optical permittivities. That leaves a lone hole at its nearest interface, with the thick layer on each side going on for ever, and with any layer of under 8.5 Å between them as it is. No layer has free carriers. Each binding energy is calculated as a difference from the same line in a gas, and put on an absolute scale by the measured Al 2p at 79.33 eV in Al(C₅H₇O₂)₃ (as given in Schaaf, Lawrence Berkeley Laboratory preprint LBL-4176, 1975, on an old scale that is probably about 0.2 eV low). A shift uses no measured value. The valence edge of GaN is its bulk's, at the layer's middle in the clean stack, in each functional's own bands, and a crystal's includes spin–orbit coupling. Its distance from this cell's last filled level is our DFT code's, with r²SCAN's for PBEsol. A measurement from the Fermi level is higher by that level's height over the edge. Against measurements, this study's HSE06 values (r²SCAN's at metals) were off on average by 0.32 eV (28.4%) in 55 shifts of atoms at interfaces or defects (with the right sign in 50 of the 51 of 0.3 eV or more), 0.33 eV (12.1%) in 16 shifts between layers (with the right sign in 16 of the 16 of 0.3 eV or more) and 0.42 eV (42% of a typical shift of 1 eV) in 38 lines counted from another element's or from a metal's Fermi level. Our marks are 25% with nine right signs in ten for each of the first two groups, and 0.5 eV for the third. By those, the first misses. Without GeO₂'s values, whose miss led us to change Ge's PAW file, the first group was 0.29 eV (26.6%) off, and the first misses. 49 more measured values have no calculated one. A measured peak's assignment to a bonding is itself often inferred, and some were measured on another shell, as Ga's and Ge's 3d. As a test of the frozen core, HSE06's shifts between gas molecules were set against all-electron ΔSCF in PySCF: Al 2p was, on average over 2 shifts, 0.15 eV (12%) off. Each value is a layer's mean, in one small model, and atoms of one bonding differ by a few tenths of an eV in a glass. The core is frozen but for the hole."], "members": [{"member": "25% (Al₀.₂₅Ga₀.₇₅N, in a stack of Al₀.₂₅Ga₀.₇₅N on GaN(0001))", "HSE06": 71.57, "r²SCAN": 72.12, "PBEsol": 72.41}, {"member": "50% (Al₀.₅Ga₀.₅N, in a stack of Al₀.₅Ga₀.₅N on GaN(0001))", "HSE06": 71.69, "r²SCAN": 72.25, "PBEsol": 72.52}], "agreement": {"margin": 0.1, "all methods": {"on_each_member's_sign": {"agree": 2, "disagree": 0}, "on_each_pair's_order": {"agree": 1, "disagree": 0}}, "r²SCAN against HSE06": {"on_each_member's_sign": {"agree": 2, "disagree": 0}, "on_each_pair's_order": {"agree": 1, "disagree": 0}, "mean_difference": 0.555, "mean_absolute_difference_as_percent_of_the_mean_size": 0.8, "mean_absolute_difference_in_changes_between_members_as_percent_of_their_mean_size": 8.3}, "PBEsol against HSE06": {"on_each_member's_sign": {"agree": 2, "disagree": 0}, "on_each_pair's_order": {"agree": 1, "disagree": 0}, "mean_difference": 0.835, "mean_absolute_difference_as_percent_of_the_mean_size": 1.2, "mean_absolute_difference_in_changes_between_members_as_percent_of_their_mean_size": 8.3}}}, {"quantity": "the mean Ga 2p binding energy from the valence edge of the first layer, less that of gaseous GaCl₃ from the vacuum, in eV, in layer 2", "methods_and_checks": ["XPS binding energies by ΔSCF in VASP 6.6.1, with plane waves to 420 eV and PAW potentials, in the screened hybrid HSE06, the meta-GGA r²SCAN and the GGA PBEsol, each self-consistent. A binding energy is the total energy with one core electron taken from one atom, less the ground state's, with the atoms held. The valence electrons relax about the hole. The hole is spherical and has no spin, and the other core electrons are frozen, so there are no multiplets, spin–orbit splittings, satellites or widths. The structures were relaxed beforehand in our DFT code's HSE06. The runs have the one k-point (¼, ¼, ¼). The electron leaves the cell, and the hole's periodic images are removed by this study's own solution of Komsa and Pasquarello's model, with the layers' calculated optical permittivities. That leaves a lone hole at its nearest interface, with the thick layer on each side going on for ever, and with any layer of under 8.5 Å between them as it is. No layer has free carriers. Each binding energy is calculated as a difference from the same line in a gas. A shift uses no measured value. The valence edge of GaN is its bulk's, at the layer's middle in the clean stack, in each functional's own bands, and a crystal's includes spin–orbit coupling. Its distance from this cell's last filled level is our DFT code's, with r²SCAN's for PBEsol. A measurement from the Fermi level is higher by that level's height over the edge. Against measurements, this study's HSE06 values (r²SCAN's at metals) were off on average by 0.32 eV (28.4%) in 55 shifts of atoms at interfaces or defects (with the right sign in 50 of the 51 of 0.3 eV or more), 0.33 eV (12.1%) in 16 shifts between layers (with the right sign in 16 of the 16 of 0.3 eV or more) and 0.42 eV (42% of a typical shift of 1 eV) in 38 lines counted from another element's or from a metal's Fermi level. Our marks are 25% with nine right signs in ten for each of the first two groups, and 0.5 eV for the third. By those, the first misses. Without GeO₂'s values, whose miss led us to change Ge's PAW file, the first group was 0.29 eV (26.6%) off, and the first misses. 49 more measured values have no calculated one. A measured peak's assignment to a bonding is itself often inferred, and some were measured on another shell, as Ga's and Ge's 3d. Of the shifts in the first two groups, Ga's 6 were 0.39 eV (55%) off, too small. As a test of the frozen core, HSE06's shifts between gas molecules were set against all-electron ΔSCF in PySCF: Ga 2p was, on average over 2 shifts, 0.08 eV (5%) too large. Each value is a layer's mean, in one small model, and atoms of one bonding differ by a few tenths of an eV in a glass. The core is frozen but for the hole."], "members": [{"member": "25% (Al₀.₂₅Ga₀.₇₅N, in a stack of Al₀.₂₅Ga₀.₇₅N on GaN(0001))", "HSE06": -11.04, "r²SCAN": -10.46, "PBEsol": -10.14}, {"member": "50% (Al₀.₅Ga₀.₅N, in a stack of Al₀.₅Ga₀.₅N on GaN(0001))", "HSE06": -10.94, "r²SCAN": -10.35, "PBEsol": -10.04}], "agreement": {"margin": 0.1, "all methods": {"on_each_member's_sign": {"agree": 2, "disagree": 0}, "on_each_pair's_order": {"agree": 0, "disagree": 0, "too_close_to_tell": 1}}, "r²SCAN against HSE06": {"on_each_member's_sign": {"agree": 2, "disagree": 0}, "on_each_pair's_order": {"agree": 0, "disagree": 0, "too_close_to_tell": 1}, "mean_difference": 0.585, "mean_absolute_difference_as_percent_of_the_mean_size": 5.3, "mean_absolute_difference_in_changes_between_members_as_percent_of_their_mean_size": null}, "PBEsol against HSE06": {"on_each_member's_sign": {"agree": 2, "disagree": 0}, "on_each_pair's_order": {"agree": 0, "disagree": 0, "too_close_to_tell": 1}, "mean_difference": 0.9, "mean_absolute_difference_as_percent_of_the_mean_size": 8.2, "mean_absolute_difference_in_changes_between_members_as_percent_of_their_mean_size": null}}}, {"quantity": "the mean N 1s binding energy from the valence edge of the first layer, in eV, in layer 2", "methods_and_checks": ["XPS binding energies by ΔSCF in VASP 6.6.1, with plane waves to 420 eV and PAW potentials, in the screened hybrid HSE06, the meta-GGA r²SCAN and the GGA PBEsol, each self-consistent. A binding energy is the total energy with one core electron taken from one atom, less the ground state's, with the atoms held. The valence electrons relax about the hole. The hole is spherical and has no spin, and the other core electrons are frozen, so there are no multiplets, spin–orbit splittings, satellites or widths. The structures were relaxed beforehand in our DFT code's HSE06. The runs have the one k-point (¼, ¼, ¼). The electron leaves the cell, and the hole's periodic images are removed by this study's own solution of Komsa and Pasquarello's model, with the layers' calculated optical permittivities. That leaves a lone hole at its nearest interface, with the thick layer on each side going on for ever, and with any layer of under 8.5 Å between them as it is. No layer has free carriers. Each binding energy is calculated as a difference from the same line in a gas, and put on an absolute scale by the measured N 1s at 405.56 eV in NH₃ (as given in Huang, J. Chem. Theory Comput., 20, 7990, 2024). A shift uses no measured value. The valence edge of GaN is its bulk's, at the layer's middle in the clean stack, in each functional's own bands, and a crystal's includes spin–orbit coupling. Its distance from this cell's last filled level is our DFT code's, with r²SCAN's for PBEsol. A measurement from the Fermi level is higher by that level's height over the edge. Against measurements, this study's HSE06 values (r²SCAN's at metals) were off on average by 0.32 eV (28.4%) in 55 shifts of atoms at interfaces or defects (with the right sign in 50 of the 51 of 0.3 eV or more), 0.33 eV (12.1%) in 16 shifts between layers (with the right sign in 16 of the 16 of 0.3 eV or more) and 0.42 eV (42% of a typical shift of 1 eV) in 38 lines counted from another element's or from a metal's Fermi level. Our marks are 25% with nine right signs in ten for each of the first two groups, and 0.5 eV for the third. By those, the first misses. Without GeO₂'s values, whose miss led us to change Ge's PAW file, the first group was 0.29 eV (26.6%) off, and the first misses. 49 more measured values have no calculated one. A measured peak's assignment to a bonding is itself often inferred, and some were measured on another shell, as Ga's and Ge's 3d. As a test of the frozen core, HSE06's shifts between gas molecules were set against all-electron ΔSCF in PySCF: N 1s was, on average over 5 shifts, 0.07 eV (2%) off. Each value is a layer's mean, in one small model, and atoms of one bonding differ by a few tenths of an eV in a glass. The core is frozen but for the hole."], "members": [{"member": "25% (Al₀.₂₅Ga₀.₇₅N, in a stack of Al₀.₂₅Ga₀.₇₅N on GaN(0001))", "HSE06": 395.19, "r²SCAN": 395.66, "PBEsol": 396.1}, {"member": "50% (Al₀.₅Ga₀.₅N, in a stack of Al₀.₅Ga₀.₅N on GaN(0001))", "HSE06": 395.14, "r²SCAN": 395.62, "PBEsol": 396.04}], "agreement": {"margin": 0.1, "all methods": {"on_each_member's_sign": {"agree": 2, "disagree": 0}, "on_each_pair's_order": {"agree": 0, "disagree": 0, "too_close_to_tell": 1}}, "r²SCAN against HSE06": {"on_each_member's_sign": {"agree": 2, "disagree": 0}, "on_each_pair's_order": {"agree": 0, "disagree": 0, "too_close_to_tell": 1}, "mean_difference": 0.475, "mean_absolute_difference_as_percent_of_the_mean_size": 0.1, "mean_absolute_difference_in_changes_between_members_as_percent_of_their_mean_size": null}, "PBEsol against HSE06": {"on_each_member's_sign": {"agree": 2, "disagree": 0}, "on_each_pair's_order": {"agree": 0, "disagree": 0, "too_close_to_tell": 1}, "mean_difference": 0.905, "mean_absolute_difference_as_percent_of_the_mean_size": 0.2, "mean_absolute_difference_in_changes_between_members_as_percent_of_their_mean_size": null}}}, {"quantity": "the mean Ga 2p binding energy from the valence edge of the first layer, less that of gaseous GaCl₃ from the vacuum, in eV, in layer 1", "methods_and_checks": ["XPS binding energies by ΔSCF in VASP 6.6.1, with plane waves to 420 eV and PAW potentials, in the screened hybrid HSE06, the meta-GGA r²SCAN and the GGA PBEsol, each self-consistent. A binding energy is the total energy with one core electron taken from one atom, less the ground state's, with the atoms held. The valence electrons relax about the hole. The hole is spherical and has no spin, and the other core electrons are frozen, so there are no multiplets, spin–orbit splittings, satellites or widths. The structures were relaxed beforehand in our DFT code's HSE06. The runs have the one k-point (¼, ¼, ¼). The electron leaves the cell, and the hole's periodic images are removed by this study's own solution of Komsa and Pasquarello's model, with the layers' calculated optical permittivities. That leaves a lone hole at its nearest interface, with the thick layer on each side going on for ever, and with any layer of under 8.5 Å between them as it is. No layer has free carriers. Each binding energy is calculated as a difference from the same line in a gas. A shift uses no measured value. The valence edge of GaN is its bulk's, at the layer's middle in the clean stack, in each functional's own bands, and a crystal's includes spin–orbit coupling. Its distance from this cell's last filled level is our DFT code's, with r²SCAN's for PBEsol. A measurement from the Fermi level is higher by that level's height over the edge. Against measurements, this study's HSE06 values (r²SCAN's at metals) were off on average by 0.32 eV (28.4%) in 55 shifts of atoms at interfaces or defects (with the right sign in 50 of the 51 of 0.3 eV or more), 0.33 eV (12.1%) in 16 shifts between layers (with the right sign in 16 of the 16 of 0.3 eV or more) and 0.42 eV (42% of a typical shift of 1 eV) in 38 lines counted from another element's or from a metal's Fermi level. Our marks are 25% with nine right signs in ten for each of the first two groups, and 0.5 eV for the third. By those, the first misses. Without GeO₂'s values, whose miss led us to change Ge's PAW file, the first group was 0.29 eV (26.6%) off, and the first misses. 49 more measured values have no calculated one. A measured peak's assignment to a bonding is itself often inferred, and some were measured on another shell, as Ga's and Ge's 3d. Of the shifts in the first two groups, Ga's 6 were 0.39 eV (55%) off, too small. As a test of the frozen core, HSE06's shifts between gas molecules were set against all-electron ΔSCF in PySCF: Ga 2p was, on average over 2 shifts, 0.08 eV (5%) too large. Each value is a layer's mean, in one small model, and atoms of one bonding differ by a few tenths of an eV in a glass. The core is frozen but for the hole."], "members": [{"member": "25% (GaN, in a stack of Al₀.₂₅Ga₀.₇₅N on GaN(0001))", "HSE06": -11.14, "r²SCAN": -10.56, "PBEsol": -10.24}, {"member": "50% (GaN, in a stack of Al₀.₅Ga₀.₅N on GaN(0001))", "HSE06": -11.12, "r²SCAN": -10.55, "PBEsol": -10.23}], "agreement": {"margin": 0.1, "all methods": {"on_each_member's_sign": {"agree": 2, "disagree": 0}, "on_each_pair's_order": {"agree": 0, "disagree": 0, "too_close_to_tell": 1}}, "r²SCAN against HSE06": {"on_each_member's_sign": {"agree": 2, "disagree": 0}, "on_each_pair's_order": {"agree": 0, "disagree": 0, "too_close_to_tell": 1}, "mean_difference": 0.575, "mean_absolute_difference_as_percent_of_the_mean_size": 5.2, "mean_absolute_difference_in_changes_between_members_as_percent_of_their_mean_size": null}, "PBEsol against HSE06": {"on_each_member's_sign": {"agree": 2, "disagree": 0}, "on_each_pair's_order": {"agree": 0, "disagree": 0, "too_close_to_tell": 1}, "mean_difference": 0.895, "mean_absolute_difference_as_percent_of_the_mean_size": 8.0, "mean_absolute_difference_in_changes_between_members_as_percent_of_their_mean_size": null}}}, {"quantity": "the mean N 1s binding energy from the valence edge of the first layer, in eV, in layer 1", "methods_and_checks": ["XPS binding energies by ΔSCF in VASP 6.6.1, with plane waves to 420 eV and PAW potentials, in the screened hybrid HSE06, the meta-GGA r²SCAN and the GGA PBEsol, each self-consistent. A binding energy is the total energy with one core electron taken from one atom, less the ground state's, with the atoms held. The valence electrons relax about the hole. The hole is spherical and has no spin, and the other core electrons are frozen, so there are no multiplets, spin–orbit splittings, satellites or widths. The structures were relaxed beforehand in our DFT code's HSE06. The runs have the one k-point (¼, ¼, ¼). The electron leaves the cell, and the hole's periodic images are removed by this study's own solution of Komsa and Pasquarello's model, with the layers' calculated optical permittivities. That leaves a lone hole at its nearest interface, with the thick layer on each side going on for ever, and with any layer of under 8.5 Å between them as it is. No layer has free carriers. Each binding energy is calculated as a difference from the same line in a gas, and put on an absolute scale by the measured N 1s at 405.56 eV in NH₃ (as given in Huang, J. Chem. Theory Comput., 20, 7990, 2024). A shift uses no measured value. The valence edge of GaN is its bulk's, at the layer's middle in the clean stack, in each functional's own bands, and a crystal's includes spin–orbit coupling. Its distance from this cell's last filled level is our DFT code's, with r²SCAN's for PBEsol. A measurement from the Fermi level is higher by that level's height over the edge. Against measurements, this study's HSE06 values (r²SCAN's at metals) were off on average by 0.32 eV (28.4%) in 55 shifts of atoms at interfaces or defects (with the right sign in 50 of the 51 of 0.3 eV or more), 0.33 eV (12.1%) in 16 shifts between layers (with the right sign in 16 of the 16 of 0.3 eV or more) and 0.42 eV (42% of a typical shift of 1 eV) in 38 lines counted from another element's or from a metal's Fermi level. Our marks are 25% with nine right signs in ten for each of the first two groups, and 0.5 eV for the third. By those, the first misses. Without GeO₂'s values, whose miss led us to change Ge's PAW file, the first group was 0.29 eV (26.6%) off, and the first misses. 49 more measured values have no calculated one. A measured peak's assignment to a bonding is itself often inferred, and some were measured on another shell, as Ga's and Ge's 3d. As a test of the frozen core, HSE06's shifts between gas molecules were set against all-electron ΔSCF in PySCF: N 1s was, on average over 5 shifts, 0.07 eV (2%) off. Each value is a layer's mean, in one small model, and atoms of one bonding differ by a few tenths of an eV in a glass. The core is frozen but for the hole."], "members": [{"member": "25% (GaN, in a stack of Al₀.₂₅Ga₀.₇₅N on GaN(0001))", "HSE06": 395.25, "r²SCAN": 395.71, "PBEsol": 396.17}, {"member": "50% (GaN, in a stack of Al₀.₅Ga₀.₅N on GaN(0001))", "HSE06": 395.25, "r²SCAN": 395.7, "PBEsol": 396.17}], "agreement": {"margin": 0.1, "all methods": {"on_each_member's_sign": {"agree": 2, "disagree": 0}, "on_each_pair's_order": {"agree": 0, "disagree": 0, "too_close_to_tell": 1}}, "r²SCAN against HSE06": {"on_each_member's_sign": {"agree": 2, "disagree": 0}, "on_each_pair's_order": {"agree": 0, "disagree": 0, "too_close_to_tell": 1}, "mean_difference": 0.455, "mean_absolute_difference_as_percent_of_the_mean_size": 0.1, "mean_absolute_difference_in_changes_between_members_as_percent_of_their_mean_size": null}, "PBEsol against HSE06": {"on_each_member's_sign": {"agree": 2, "disagree": 0}, "on_each_pair's_order": {"agree": 0, "disagree": 0, "too_close_to_tell": 1}, "mean_difference": 0.92, "mean_absolute_difference_as_percent_of_the_mean_size": 0.2, "mean_absolute_difference_in_changes_between_members_as_percent_of_their_mean_size": null}}}]}